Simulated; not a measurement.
{"material": "Ti on α-Ga₂O₃(0001)", "family": "contacts to zinc oxide and gallium oxide", "design": {"semiconductor": "alpha-Ga2O3", "face": "(0001)", "contact": "Ti"}, "name": "Ti on α-Ga₂O₃(0001)", "semiconductor": "alpha-Ga2O3", "semiconductor_face": "(0001)", "contact": "Ti", "contact_structure": "hcp", "contact_space_group": "P6_3/mmc", "spin": "none, so any magnetic order is left out", "terminating_element": null, "segregated_element": null, "method": "Periodic cells of alternating semiconductor and contact, each with two interfaces and its own orientation of the contact, which takes the strain. The learned potential PET-MAD chose each cell's endings and arrangement. Our DFT code then relaxed all but the semiconductor's middle in r²SCAN (PAW, 480 eV). A barrier joins r²SCAN's Fermi level to the bulk's HSE06 band edges through the electrostatic potential in that middle, with spin–orbit coupling in the valence edge. It and the interface energy are means of the cell's two interfaces. The interface energy is against the bulk semiconductor and the strained contact, whose strain energy is the learned potential's, at the chemical potentials given, which are in the middle of any range that is left free, and against the pure element for any added atoms. That with no reservoir has each cell at the potentials that favour it least, of those that the two crystals allow. A relaxation has settled once its forces are under 0.12 eV/Å and the next step promises under 0.03 eV, or once they are under 0.35 eV/Å and two steps have gained under 0.03 eV.", "check_against_measurements": {"summary": "This method failed its comparison with measurements on such contacts. Against published electron barriers of 28 contacts on ZnO and β-Ga₂O₃, it was 0.57 eV off (root mean square), and 0.28 eV too low on average. The difference between two contacts was 0.75 eV off, which is worse than the 0.25 eV of predicting none, as it makes barriers vary with the metal far more than measured ones do. Compounds and interface energies are unchecked. That comparison came before the search was made to favour stoichiometric faces, and a rerun of most of its cases was still worse than predicting none. The calculated gaps of ZnO and β-Ga₂O₃ are only 2.50 and 4.19 eV, against a measured 3.35 (as quoted in Allen's thesis, University of Canterbury, 2008) and 4.88 (as quoted by Mock et al., Physical Review B 96, 245205, 2017), so hole barriers are probably too low. So these values are this method's, and aren't known to be a real contact's.", "properties": {}}, "notes": ["every interface is clean and at 0 K; the search lets the outer 3 to 4 Å of each crystal mix, which for a reactive metal can take up most or all of the contact, as that may be only 11 Å thick", "the search is short and can miss the lowest arrangement, and the barriers have no image lowering or band bending", "the k-mesh is shifted to leave out the zone's centre, so states at a band's very edge aren't sampled; a negative barrier means that the Fermi level lies in the band, and its size is rough", "VASP supplied the band edges' small steps from the k-mesh to the true extrema, and the spin–orbit shift", "in choosing the cells, any more or less O than a stoichiometric face has was priced at whichever end of the semiconductor's range of chemical potentials favours it least"], "caution": "Some of these results are doubtful; see the notes after them.", "electron_barrier_eV": -0.55, "hole_barrier_eV": 5.18, "hse06_band_gap_eV": 4.62, "interface_energy_J_per_m2": -5.29, "interface_energy_with_no_reservoir_J_per_m2": -2.56, "values_are": "means over the cells", "cells_without_a_result": 0, "barrier_standard_error_eV": 0.51, "barrier_standard_error_is": "from the difference between a cell's two interfaces", "chemical_potentials_against_the_elements_eV": {"Ga": -2.59, "O": -1.72, "Ti": 0.0}, "cells": [{"contact_face": "(0001)", "contact_strains_percent": [-1.9, -1.9], "area_angstrom2": 43.0, "formula": "Ga35O61Ti37", "electron_barrier_eV": -0.55, "hole_barrier_eV": 5.18, "interface_energy_J_per_m2": -5.29, "rough_electron_barriers_at_the_semiconductors_upper_and_lower_faces_from_the_field_in_its_middle_eV": [-0.04, -1.07], "k_mesh": [6, 4, 1], "largest_force_eV_per_angstrom": 0.085, "relaxation_settled": true, "thickest_mixed_layer_angstrom": 1.2, "contact_atoms": 37, "contact_atoms_over_3.6_angstrom_from_the_semiconductors": 19, "structure_from_the_learned_potential": {"lattice_angstrom": [[4.984, 0.0, 0.0], [0.0, 8.633, 0.0], [2.37, 1.525, 35.258]], "species": ["Ti", "Ti", "Ti", "Ti", "Ti", "Ti", "Ti", "Ti", "Ti", "Ti", "Ti", "Ti", "O", "O", "O", "O", "O", "O", "Ti", "Ga", "Ga", "Ga", "O", "O", "O", "O", "O", "O", "Ga", "Ga", "Ga", "Ga", "O", "O", "O", "O", "O", "O", "Ga", "Ga", "Ga", "Ga", "O", "O", "O", "O", "O", "O", "Ga", "Ga", "Ga", "Ga", "O", "O", "O", "O", "O", "O", "Ga", "Ga", "Ga", "Ga", "O", "O", "O", "O", "O", "O", "Ga", "Ga", "Ga", "Ga", "O", "O", "O", "O", "O", "O", "Ga", "Ga", "Ga", "Ga", "O", "O", "O", "O", "O", "O", "Ga", "Ga", "Ga", "Ga", "O", "O", "O", "O", "O", "O", "Ga", "Ga", "Ga", "Ga", "O", "O", "O", "O", "O", "O", "Ti", "Ti", "Ti", "Ti", "Ti", "Ti", "O", "Ti", "Ti", "Ti", "Ti", "Ti", "Ti", "Ti", "Ti", "Ti", "Ti", "Ti", "Ti", "Ti", "Ti", "Ti", "Ti", "Ti", "Ti"], "cartesian_positions_angstrom": [[3.469, 2.788, -15.271], [1.0, 4.242, -15.248], [3.487, 8.534, -15.226], [0.979, 1.347, -15.231], [3.493, 5.688, -15.203], [0.992, 7.094, -15.181], [4.324, 4.21, -12.976], [4.273, 1.341, -12.966], [1.803, 2.809, -12.96], [1.832, 8.54, -12.934], [4.335, 7.15, -12.896], [1.882, 5.644, -12.895], [0.167, 5.66, -11.787], [0.214, 0.016, -11.729], [2.674, 4.204, -11.693], [2.662, 7.12, -11.626], [2.543, 1.366, -11.602], [0.17, 2.738, -11.585], [3.437, 2.799, -10.599], [0.896, 1.301, -10.374], [0.039, 5.506, -10.022], [2.565, 7.206, -9.79], [4.274, 1.282, -9.316], [4.066, 4.194, -9.229], [1.937, 2.633, -9.177], [1.626, 5.703, -9.093], [1.66, 0.03, -9.091], [4.256, 6.96, -9.016], [2.471, 4.241, -8.161], [4.932, 8.603, -8.117], [2.463, 1.433, -7.7], [4.946, 5.77, -7.24], [3.419, 8.621, -6.878], [0.944, 4.257, -6.85], [0.749, 1.292, -6.813], [3.235, 2.97, -6.814], [3.175, 5.611, -6.776], [0.769, 7.344, -6.756], [-0.024, 2.829, -5.937], [2.498, 7.22, -5.881], [5.007, 0.02, -5.281], [2.488, 4.286, -5.283], [1.757, 8.507, -4.528], [4.21, 1.564, -4.548], [1.499, 2.851, -4.548], [4.244, 4.198, -4.568], [1.712, 5.874, -4.558], [4.019, 7.185, -4.571], [2.492, 1.439, -3.657], [0.0, 5.755, -3.657], [0.0, 2.878, -3.064], [2.492, 7.194, -3.064], [0.757, 4.445, -2.24], [3.249, 2.75, -2.24], [0.979, 1.439, -2.24], [3.249, 0.128, -2.24], [0.757, 7.066, -2.24], [3.471, 5.755, -2.24], [2.492, 4.316, -1.417], [0.0, 0.0, -1.417], [2.492, 1.439, -0.823], [0.0, 5.755, -0.823], [4.228, 1.311, 0.0], [1.736, 3.006, 0.0], [4.005, 4.316, 0.0], [1.736, 5.627, 0.0], [4.228, 7.322, 0.0], [1.513, 8.633, 0.0], [0.0, 2.878, 0.823], [2.492, 7.194, 0.823], [2.492, 4.316, 1.417], [4.984, 8.633, 1.417], [3.249, 5.884, 2.24], [0.757, 4.188, 2.24], [3.471, 2.878, 2.24], [0.757, 1.567, 2.24], [3.249, 8.505, 2.24], [0.979, 7.194, 2.24], [0.0, 5.755, 3.064], [2.492, 1.439, 3.064], [0.0, 2.878, 3.657], [2.492, 7.194, 3.657], [1.729, 2.737, 4.522], [4.241, 4.445, 4.525], [1.511, 5.767, 4.525], [4.222, 7.057, 4.526], [1.748, 0.126, 4.531], [4.004, 1.448, 4.526], [2.492, 4.315, 5.229], [4.984, 8.633, 5.236], [0.004, 5.758, 5.921], [2.493, 1.438, 5.92], [3.282, 2.986, 6.767], [0.962, 4.3, 6.775], [3.254, 5.667, 6.78], [3.447, 8.617, 6.786], [0.789, 7.305, 6.79], [0.761, 1.348, 6.791], [0.001, 2.886, 7.669], [2.498, 7.194, 7.685], [2.506, 4.312, 7.983], [4.988, 8.635, 8.0], [4.155, 4.187, 9.068], [1.818, 5.772, 9.135], [1.621, 8.511, 9.131], [1.632, 2.975, 9.143], [4.072, 7.291, 9.137], [4.282, 1.462, 9.137], [3.408, 5.762, 10.458], [0.818, 4.343, 10.462], [3.37, 2.868, 10.473], [0.885, 1.473, 10.476], [0.854, 7.145, 10.481], [3.297, 0.026, 10.48], [4.179, 4.325, 11.68], [0.01, 8.635, 12.707], [2.486, 7.215, 12.745], [2.488, 1.417, 12.785], [2.5, 4.33, 12.846], [0.042, 2.857, 12.842], [0.024, 5.775, 12.883], [0.873, 7.202, 15.219], [3.334, 5.762, 15.187], [0.867, 1.428, 15.218], [3.381, 8.631, 15.217], [0.845, 4.312, 15.199], [3.343, 2.877, 15.178], [4.19, 7.194, 17.616], [1.682, 5.757, 17.614], [4.182, 1.434, 17.616], [1.706, 8.626, 17.619], [4.161, 4.307, 17.608], [1.688, 2.87, 17.608]]}, "structure_relaxed_in_r2scan": {"lattice_angstrom": [[4.984, 0.0, 0.0], [0.0, 8.633, 0.0], [2.345, 1.519, 35.204]], "species": ["Ti", "Ti", "Ti", "Ti", "Ti", "Ti", "Ti", "Ti", "Ti", "Ti", "Ti", "Ti", "O", "O", "O", "O", "O", "O", "Ti", "Ga", "Ga", "Ga", "O", "O", "O", "O", "O", "O", "Ga", "Ga", "Ga", "Ga", "O", "O", "O", "O", "O", "O", "Ga", "Ga", "Ga", "Ga", "O", "O", "O", "O", "O", "O", "Ga", "Ga", "Ga", "Ga", "O", "O", "O", "O", "O", "O", "Ga", "Ga", "Ga", "Ga", "O", "O", "O", "O", "O", "O", "Ga", "Ga", "Ga", "Ga", "O", "O", "O", "O", "O", "O", "Ga", "Ga", "Ga", "Ga", "O", "O", "O", "O", "O", "O", "Ga", "Ga", "Ga", "Ga", "O", "O", "O", "O", "O", "O", "Ga", "Ga", "Ga", "Ga", "O", "O", "O", "O", "O", "O", "Ti", "Ti", "Ti", "Ti", "Ti", "Ti", "O", "Ti", "Ti", "Ti", "Ti", "Ti", "Ti", "Ti", "Ti", "Ti", "Ti", "Ti", "Ti", "Ti", "Ti", "Ti", "Ti", "Ti", "Ti"], "cartesian_positions_angstrom": [[3.475, 2.786, -15.27], [1.007, 4.249, -15.273], [3.476, 8.543, -15.234], [0.979, 1.353, -15.237], [3.474, 5.693, -15.202], [0.973, 7.096, -15.187], [4.313, 4.224, -13.0], [4.255, 1.334, -12.977], [1.78, 2.819, -12.991], [1.816, 8.543, -12.947], [4.32, 7.156, -12.906], [1.858, 5.656, -12.914], [0.155, 5.664, -11.776], [0.199, 0.019, -11.698], [2.663, 4.202, -11.692], [2.644, 7.117, -11.611], [2.511, 1.398, -11.598], [0.141, 2.739, -11.584], [3.419, 2.82, -10.605], [0.87, 1.298, -10.394], [0.036, 5.516, -10.025], [2.557, 7.211, -9.792], [4.266, 1.295, -9.279], [4.065, 4.216, -9.21], [1.92, 2.65, -9.169], [1.607, 5.718, -9.06], [1.662, 0.043, -9.084], [4.248, 6.968, -9.006], [2.466, 4.238, -8.162], [4.941, 8.605, -8.113], [2.481, 1.431, -7.737], [4.956, 5.765, -7.304], [3.432, 8.631, -6.851], [0.958, 4.265, -6.807], [0.773, 1.287, -6.795], [3.236, 2.963, -6.801], [3.195, 5.603, -6.745], [0.76, 7.336, -6.724], [-0.021, 2.824, -5.954], [2.504, 7.218, -5.887], [5.01, 0.019, -5.288], [2.489, 4.287, -5.288], [1.753, 8.503, -4.497], [4.22, 1.564, -4.519], [1.502, 2.857, -4.511], [4.236, 4.186, -4.523], [1.726, 5.876, -4.512], [4.013, 7.197, -4.527], [2.492, 1.439, -3.657], [0.0, 5.755, -3.657], [0.0, 2.878, -3.064], [2.492, 7.194, -3.064], [0.757, 4.445, -2.24], [3.249, 2.75, -2.24], [0.979, 1.439, -2.24], [3.249, 0.128, -2.24], [0.757, 7.066, -2.24], [3.471, 5.755, -2.24], [2.492, 4.316, -1.417], [0.0, 0.0, -1.417], [2.492, 1.439, -0.823], [0.0, 5.755, -0.823], [4.228, 1.311, 0.0], [1.736, 3.006, 0.0], [4.005, 4.316, 0.0], [1.736, 5.627, 0.0], [4.228, 7.322, 0.0], [1.513, 8.633, 0.0], [0.0, 2.878, 0.823], [2.492, 7.194, 0.823], [2.492, 4.316, 1.417], [4.984, 8.633, 1.417], [3.249, 5.884, 2.24], [0.757, 4.188, 2.24], [3.471, 2.878, 2.24], [0.757, 1.567, 2.24], [3.249, 8.505, 2.24], [0.979, 7.194, 2.24], [0.0, 5.755, 3.064], [2.492, 1.439, 3.064], [0.0, 2.878, 3.657], [2.492, 7.194, 3.657], [1.738, 2.745, 4.484], [4.232, 4.449, 4.483], [1.51, 5.757, 4.486], [4.231, 7.064, 4.487], [1.74, 0.13, 4.489], [4.004, 1.438, 4.486], [2.495, 4.316, 5.253], [4.987, 8.633, 5.263], [0.004, 5.757, 5.93], [2.496, 1.438, 5.929], [3.287, 2.996, 6.727], [0.965, 4.296, 6.731], [3.247, 5.662, 6.733], [3.452, 8.614, 6.743], [0.788, 7.314, 6.745], [0.756, 1.338, 6.741], [0.01, 2.876, 7.696], [2.496, 7.196, 7.707], [2.504, 4.316, 7.984], [4.985, 8.635, 8.006], [4.14, 4.18, 9.035], [1.821, 5.795, 9.065], [1.621, 8.499, 9.082], [1.59, 2.98, 9.062], [4.049, 7.301, 9.079], [4.298, 1.479, 9.074], [3.389, 5.766, 10.446], [0.806, 4.345, 10.432], [3.35, 2.855, 10.452], [0.883, 1.472, 10.462], [0.84, 7.142, 10.46], [3.278, 0.029, 10.472], [4.168, 4.325, 11.676], [-0.008, 8.634, 12.7], [2.489, 7.23, 12.792], [2.49, 1.412, 12.842], [2.517, 4.321, 12.87], [0.034, 2.876, 12.851], [0.024, 5.751, 12.89], [0.859, 7.197, 15.19], [3.323, 5.769, 15.158], [0.851, 1.434, 15.195], [3.362, 8.634, 15.197], [0.855, 4.312, 15.166], [3.34, 2.873, 15.148], [4.179, 7.206, 17.575], [1.661, 5.763, 17.577], [4.159, 1.44, 17.573], [1.685, 8.623, 17.588], [4.157, 4.307, 17.566], [1.677, 2.878, 17.571]]}}], "notes_on_the_results": {"notes": ["in cell 1 one or more of the contact's atoms have at least four O neighbours, as in their oxide, which the mixed layer's thickness can miss; the barrier is that of this reacted interface", "in cell 1 the two interfaces together hold much more O than the semiconductor's formula gives, as the search could add and remove atoms; a real contact with less O to draw on could have another barrier", "at electron barriers under 0.27 eV the Fermi level is inside r²SCAN's own conduction band, whose electrons may hold the barrier up", "a negative interface energy may mean that the two crystals gain by reacting, or may come from where a free chemical potential was put in its range. The barrier is that of the arrangements found, and another search could give a different one", "the search could add or remove atoms at the chemical potentials given, as if from a reservoir, and the interface energy includes what that gained; had the two crystals been their only source, with pure elements left over, the same cells would give −2.56 J/m², or less if those elements reacted in turn"]}, "run_times": ["structure search with the learned potential PET-MAD (133 atoms): 505 s on 16 vCPUs (AMD EPYC).", "r²SCAN relaxation in our DFT code (133 atoms): 175 s on 16 vCPUs (AMD EPYC).", "r²SCAN single point in our DFT code (133 atoms): 962 s on 16 vCPUs (Intel Xeon)."]}